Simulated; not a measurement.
{"formula": "LaFeAsO", "space_group": "P4/nmm", "property": "magnetic ground state among collinear orders", "method": {"name": "r²SCAN", "program": "dft", "known_error": "On insulators without a U in our tests, it told rightly whether a magnet has a net moment or is an antiferromagnet in 124 of 135, missed measured ordered moments by 0.4 μB on average, and gave an order to 9 of 22 that really have none."}, "notes": ["The moments are spins alone, and a site's is that within a sphere whose radius is about 0.4 of its atom's shortest bond.", "In square sheets of Fe in tetrahedra, r²SCAN gives moments that are too large, and often a gap. Real crystals with such sheets are mostly metals, with smaller moments or, as in FeSe and LiFeAs, no magnetic order."], "caution": "Some of these results are doubtful; see the notes after them.", "structure": {"origin_choice": 2, "cell": {"a": 4.06, "c": 8.882}, "sites": [["La", "2c", 0.25, 0.25, 0.3617], ["Fe", "2a", 0.75, 0.25, 0], ["As", "2c", 0.25, 0.25, 0.8454], ["O", "2b", 0.75, 0.25, 0.5]], "relaxed_in": "r²SCAN", "starting_structure": "a measured one from the Crystallography Open Database"}, "values": {"magnetic_order": "antiferromagnetic", "kind_of_order_is_decided_in_this_method": true, "net_moment_μB_per_formula_unit": 0.0, "site_moments_μB": {"Fe": [2.91, -2.91]}, "list_of_orders": [{"order": "the ground state's order (spins opposed in half of the Fe–Fe pairs at 2.84 Å, all at 4.02 Å and all at 9.20 Å)", "energy_meV_per_magnetic_atom": -285}, {"order": "spins opposed in half of the Fe–Fe pairs at 2.84 Å, all at 4.02 Å and half at 9.20 Å", "energy_meV_per_magnetic_atom": -285}, {"order": "spins opposed in half of the Fe–Fe pairs at 2.84 Å, all at 4.02 Å and none at 9.20 Å", "energy_meV_per_magnetic_atom": -285}, {"order": "spins opposed in 3/4 of the Fe–Fe pairs at 2.84 Å, half at 4.02 Å and all at 9.20 Å", "energy_meV_per_magnetic_atom": -172}, {"order": "spins opposed in all of the Fe–Fe pairs at 2.84 Å, none at 4.02 Å and none at 9.20 Å", "energy_meV_per_magnetic_atom": -53}, {"order": "parallel spins", "energy_meV_per_magnetic_atom": 0}]}, "measured": ["The measured magnetic order is antiferromagnetic, in stripes that alternate along c, at 2 K, by neutron diffraction, on a powder (Qureshi et al., arXiv:1002.4326, 2010).", "The measured ordered moment of its Fe atoms is 0.63 μB, in the low-temperature orthorhombic phase, at 2 K, by neutron diffraction, on a powder (Qureshi et al., arXiv:1002.4326, 2010).", "A real order can be non-collinear, or repeat over a longer distance than any of the few arrangements that are calculated.", "An ordered moment that is measured by neutrons includes the orbital part, and in an antiferromagnet is lowered by zero-point fluctuations of the spins, while a calculated one is the spin within a sphere."], "ground_state": {"method": "r²SCAN", "program": "dft", "energy_above_hull_meV_per_atom": 0}, "notes_on_the_results": {"notes": ["By their coarse meshes of k-points, the list's energies can be several meV off.", "Spins are opposed in half of the Fe–Fe pairs at 2.87 Å and in all at 4.06 Å. The spins form alternating (111) layers, 2.7 Å apart.", "This is the lowest state found from 12 collinear starts. The list's distances and energies, per Fe, are from rougher runs with fewer k-points, on the structure relaxed from parallel spins. With the two compared states relaxed and with the full k-points, this state lies 332 meV per Fe below parallel spins. The list leaves out further states, from −152 up. In the list, the states at −172, −53 and 0 are metals.", "In its magnetic order, a distortion strains the crystal by up to 1.1%, which is averaged out in the structure that is given."]}}